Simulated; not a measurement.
{"series": "Ions by the loss of Br from InF₃₋ₙBrₙ, in the gas", "what_changes": "the number of F ligands that Br replaces, n", "about": "These values are gathered from the members' own records, and the series may have further members that aren't given here. A pair of members is compared in the methods that have both. The methods disagree on it if two put it in opposite orders, each by more than any stated margin, and it's otherwise too close to tell if one is within that margin. Signs are counted likewise. A percentage is null where the mean size is within the margin. Agreement between methods doesn't show that they're right.", "quantities": [{"quantity": "the threshold at 0 K of dissociative attachment, with the electron on what is lost, in eV", "methods_and_checks": ["A threshold is the least energy that an electron has to bring for the parts at rest, with no barrier or resonance calculated, and a negative one means that the step gives out energy. Single points in PySCF, in a triple-zeta basis with diffuse functions (quadruple zeta for CCSD(T)), on ωB97X-D3(BJ) structures, with a shared spin–orbit shift and, unless the value is vertical, zero-point energy. A member may never have been made. Each ion has the lowest form that any start reached. Other isomers weren't searched for, and may lie lower. Thresholds of attachment aren't checked against measurements."], "members": [{"member": "e⁻ + InF2Br → InF2 + Br⁻", "ωB97M-V": -0.16, "PBE0-D3(BJ)": -0.18, "r²SCAN-D4": -0.24, "B2GP-PLYP-D3(BJ)": -0.13, "CCSD(T)": -0.11}, {"member": "e⁻ + InFBr2 → InFBr + Br⁻", "ωB97M-V": -0.15, "PBE0-D3(BJ)": -0.17, "r²SCAN-D4": -0.22, "B2GP-PLYP-D3(BJ)": -0.12, "CCSD(T)": -0.11}, {"member": "e⁻ + InBr3 → InBr2 + Br⁻", "ωB97M-V": -0.13, "PBE0-D3(BJ)": -0.16, "r²SCAN-D4": -0.21, "B2GP-PLYP-D3(BJ)": -0.12, "CCSD(T)": -0.11}], "agreement": {"margin": 0.05, "all methods": {"on_each_member's_sign": {"agree": 3, "disagree": 0}, "on_each_pair's_order": {"agree": 0, "disagree": 0, "too_close_to_tell": 3}}, "PBE0-D3(BJ) against ωB97M-V": {"on_each_member's_sign": {"agree": 3, "disagree": 0}, "on_each_pair's_order": {"agree": 0, "disagree": 0, "too_close_to_tell": 3}, "mean_difference": -0.0233, "mean_absolute_difference_as_percent_of_the_mean_size": 15.9, "mean_absolute_difference_in_changes_between_members_as_percent_of_their_mean_size": null}, "r²SCAN-D4 against ωB97M-V": {"on_each_member's_sign": {"agree": 3, "disagree": 0}, "on_each_pair's_order": {"agree": 0, "disagree": 0, "too_close_to_tell": 3}, "mean_difference": -0.0767, "mean_absolute_difference_as_percent_of_the_mean_size": 52.3, "mean_absolute_difference_in_changes_between_members_as_percent_of_their_mean_size": null}, "B2GP-PLYP-D3(BJ) against ωB97M-V": {"on_each_member's_sign": {"agree": 3, "disagree": 0}, "on_each_pair's_order": {"agree": 0, "disagree": 0, "too_close_to_tell": 3}, "mean_difference": 0.0233, "mean_absolute_difference_as_percent_of_the_mean_size": 15.9, "mean_absolute_difference_in_changes_between_members_as_percent_of_their_mean_size": null}, "CCSD(T) against ωB97M-V": {"on_each_member's_sign": {"agree": 3, "disagree": 0}, "on_each_pair's_order": {"agree": 0, "disagree": 0, "too_close_to_tell": 3}, "mean_difference": 0.0367, "mean_absolute_difference_as_percent_of_the_mean_size": 25.0, "mean_absolute_difference_in_changes_between_members_as_percent_of_their_mean_size": null}}}, {"quantity": "the threshold at 0 K of dissociative ionisation, in eV", "methods_and_checks": ["A threshold is the least energy that an electron has to bring for the parts at rest, with no barrier or resonance calculated, and a negative one means that the step gives out energy. Single points in PySCF, in a triple-zeta basis with diffuse functions (quadruple zeta for CCSD(T)), on ωB97X-D3(BJ) structures, with a shared spin–orbit shift and, unless the value is vertical, zero-point energy. A member may never have been made. Each ion has the lowest form that any start reached. Other isomers weren't searched for, and may lie lower. The check that follows covers only the members that are marked as within it. On 16 measured thresholds of dissociative ionisation (of halomethanes, three hydrides and three carbonyls), ωB97M-V is off by a mean of 0.25 eV (2.1%), which passes the limit of 3% that was set beforehand, as do its trends."], "members": [{"member": "e⁻ + InF2Br → InF2⁺ + Br + 2 e⁻", "ωB97M-V": 12.06, "PBE0-D3(BJ)": 12.12, "r²SCAN-D4": 12.19, "B2GP-PLYP-D3(BJ)": 12.16, "CCSD(T)": 12.15}, {"member": "e⁻ + InFBr2 → InFBr⁺ + Br + 2 e⁻", "ωB97M-V": 11.39, "PBE0-D3(BJ)": 11.44, "r²SCAN-D4": 11.54, "B2GP-PLYP-D3(BJ)": 11.45, "CCSD(T)": 11.48}, {"member": "e⁻ + InBr3 → InBr2⁺ + Br + 2 e⁻", "ωB97M-V": 10.9, "PBE0-D3(BJ)": 10.94, "r²SCAN-D4": 11.05, "B2GP-PLYP-D3(BJ)": 10.92, "CCSD(T)": 10.96}], "agreement": {"margin": 0.05, "all methods": {"on_each_member's_sign": {"agree": 3, "disagree": 0}, "on_each_pair's_order": {"agree": 3, "disagree": 0}}, "PBE0-D3(BJ) against ωB97M-V": {"on_each_member's_sign": {"agree": 3, "disagree": 0}, "on_each_pair's_order": {"agree": 3, "disagree": 0}, "mean_difference": 0.05, "mean_absolute_difference_as_percent_of_the_mean_size": 0.4, "mean_absolute_difference_in_changes_between_members_as_percent_of_their_mean_size": 1.7}, "r²SCAN-D4 against ωB97M-V": {"on_each_member's_sign": {"agree": 3, "disagree": 0}, "on_each_pair's_order": {"agree": 3, "disagree": 0}, "mean_difference": 0.143, "mean_absolute_difference_as_percent_of_the_mean_size": 1.3, "mean_absolute_difference_in_changes_between_members_as_percent_of_their_mean_size": 1.7}, "B2GP-PLYP-D3(BJ) against ωB97M-V": {"on_each_member's_sign": {"agree": 3, "disagree": 0}, "on_each_pair's_order": {"agree": 3, "disagree": 0}, "mean_difference": 0.06, "mean_absolute_difference_as_percent_of_the_mean_size": 0.5, "mean_absolute_difference_in_changes_between_members_as_percent_of_their_mean_size": 6.9}, "CCSD(T) against ωB97M-V": {"on_each_member's_sign": {"agree": 3, "disagree": 0}, "on_each_pair's_order": {"agree": 3, "disagree": 0}, "mean_difference": 0.08, "mean_absolute_difference_as_percent_of_the_mean_size": 0.7, "mean_absolute_difference_in_changes_between_members_as_percent_of_their_mean_size": 2.6}}}, {"quantity": "the threshold at 0 K of dissociative attachment, with the electron on what remains, in eV", "methods_and_checks": ["A threshold is the least energy that an electron has to bring for the parts at rest, with no barrier or resonance calculated, and a negative one means that the step gives out energy. Single points in PySCF, in a triple-zeta basis with diffuse functions (quadruple zeta for CCSD(T)), on ωB97X-D3(BJ) structures, with a shared spin–orbit shift and, unless the value is vertical, zero-point energy. A member may never have been made. Each ion has the lowest form that any start reached. Other isomers weren't searched for, and may lie lower. Thresholds of attachment aren't checked against measurements."], "members": [{"member": "e⁻ + InF2Br → InF2⁻ + Br", "ωB97M-V": -0.1, "PBE0-D3(BJ)": 0.02, "r²SCAN-D4": 0.06, "B2GP-PLYP-D3(BJ)": -0.1, "CCSD(T)": -0.07}, {"member": "e⁻ + InFBr2 → InFBr⁻ + Br", "ωB97M-V": -0.16, "PBE0-D3(BJ)": -0.06, "r²SCAN-D4": -0.02, "B2GP-PLYP-D3(BJ)": -0.17, "CCSD(T)": -0.16}, {"member": "e⁻ + InBr3 → InBr2⁻ + Br", "ωB97M-V": -0.2, "PBE0-D3(BJ)": -0.1, "r²SCAN-D4": -0.07, "B2GP-PLYP-D3(BJ)": -0.21, "CCSD(T)": -0.22}], "agreement": {"margin": 0.05, "all methods": {"on_each_member's_sign": {"agree": 1, "disagree": 1, "too_close_to_tell": 1}, "on_each_pair's_order": {"agree": 2, "disagree": 0, "too_close_to_tell": 1}}, "PBE0-D3(BJ) against ωB97M-V": {"on_each_member's_sign": {"agree": 2, "disagree": 0, "too_close_to_tell": 1}, "on_each_pair's_order": {"agree": 2, "disagree": 0, "too_close_to_tell": 1}, "mean_difference": 0.107, "mean_absolute_difference_as_percent_of_the_mean_size": 69.6, "mean_absolute_difference_in_changes_between_members_as_percent_of_their_mean_size": 20.0}, "r²SCAN-D4 against ωB97M-V": {"on_each_member's_sign": {"agree": 1, "disagree": 1, "too_close_to_tell": 1}, "on_each_pair's_order": {"agree": 2, "disagree": 0, "too_close_to_tell": 1}, "mean_difference": 0.143, "mean_absolute_difference_as_percent_of_the_mean_size": 93.5, "mean_absolute_difference_in_changes_between_members_as_percent_of_their_mean_size": 30.0}, "B2GP-PLYP-D3(BJ) against ωB97M-V": {"on_each_member's_sign": {"agree": 3, "disagree": 0}, "on_each_pair's_order": {"agree": 2, "disagree": 0, "too_close_to_tell": 1}, "mean_difference": -0.00667, "mean_absolute_difference_as_percent_of_the_mean_size": 4.3, "mean_absolute_difference_in_changes_between_members_as_percent_of_their_mean_size": 10.0}, "CCSD(T) against ωB97M-V": {"on_each_member's_sign": {"agree": 3, "disagree": 0}, "on_each_pair's_order": {"agree": 2, "disagree": 0, "too_close_to_tell": 1}, "mean_difference": 0.00333, "mean_absolute_difference_as_percent_of_the_mean_size": 10.9, "mean_absolute_difference_in_changes_between_members_as_percent_of_their_mean_size": 50.0}}}]}